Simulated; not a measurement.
{"series": "Sb on S in 2H-MoS₂", "what_changes": "the dopant's concentration, and with it the shape of its ordered array", "about": "These values are gathered from the members' own records, and the series may have further members that aren't given here. A pair of members is compared in the methods that have both. The methods disagree on it if two put it in opposite orders, each by more than any stated margin, and it's otherwise too close to tell if one is within that margin. Signs are counted likewise. A percentage is null where the mean size is within the margin. Agreement between methods doesn't show that they're right.", "quantities": [{"quantity": "free electrons for each dopant, with holes negative", "methods_and_checks": ["Plane-wave PAW calculations in VASP 6.6.1 (our patched build) of ordered supercells with the undoped lattice, on r²SCAN's structures (with rVV10 in a layered host), with no spin–orbit coupling. Our own script unfolds their bands onto the host's."], "members": [{"member": "1% of the S sites (3.7×10²⁰ cm⁻³)", "note": "In TASK the undoped host has a valley further into the gap than the edge that is followed.", "r²SCAN": -1.0, "TASK": -1.0, "LAK": -1.0}, {"member": "2.08% of the S sites (7.7×10²⁰ cm⁻³)", "note": "In HSE06 its carriers are neither clearly free nor clearly bound. In TASK the undoped host has a valley further into the gap than the edge that is followed.", "r²SCAN": -1.0, "TASK": -1.0, "LAK": -1.0}, {"member": "6.25% of the S sites (2.3×10²¹ cm⁻³)", "note": "In HSE06, r²SCAN, TASK and LAK it has a moment. In r²SCAN, TASK and LAK its carriers are neither clearly free nor clearly bound. In HSE06 its carriers just fill one of the ordered array's bands, and might be free in a random alloy. In TASK the undoped host has a valley further into the gap than the edge that is followed."}], "agreement": {"margin": 0.15, "all methods": {"on_each_member's_sign": {"agree": 2, "disagree": 0}, "on_each_pair's_order": {"agree": 0, "disagree": 0, "too_close_to_tell": 1}}, "TASK against r²SCAN": {"on_each_member's_sign": {"agree": 2, "disagree": 0}, "on_each_pair's_order": {"agree": 0, "disagree": 0, "too_close_to_tell": 1}, "mean_difference": 0.0, "mean_absolute_difference_as_percent_of_the_mean_size": 0.0, "mean_absolute_difference_in_changes_between_members_as_percent_of_their_mean_size": null}, "LAK against r²SCAN": {"on_each_member's_sign": {"agree": 2, "disagree": 0}, "on_each_pair's_order": {"agree": 0, "disagree": 0, "too_close_to_tell": 1}, "mean_difference": 0.0, "mean_absolute_difference_as_percent_of_the_mean_size": 0.0, "mean_absolute_difference_in_changes_between_members_as_percent_of_their_mean_size": null}}}, {"quantity": "the change in the gap between the host's band edges, at the undoped lattice, in eV", "methods_and_checks": ["Plane-wave PAW calculations in VASP 6.6.1 (our patched build) of ordered supercells with the undoped lattice, on r²SCAN's structures (with rVV10 in a layered host), with no spin–orbit coupling. Our own script unfolds their bands onto the host's. None of these functionals has the carriers' dynamical screening, which narrows a real doped crystal's gap, and only the hybrid has part of their exchange. The gap's narrowing by carriers missed our check: for Si in β-Ga₂O₃ and Zn in GaAs, HSE06 gave only about 12% of that inferred from measurements, and the meta-GGAs about 5%. It missed our check on the differences between one host's dopants. The array's shape matters. For 147 dopants in two shapes of cell, scaled to one concentration, r²SCAN's change of gap differed by a median of 0.012 eV (28% of it), and for one in ten by over 0.04 eV, or more than its own size. The edges are the host's own, at Γ and at 0.53 of the way from Γ to K, and each is the mean of any states that the dopant splits, at one k-point of the cell. Its own states, a split-off one or another valley may lie further into the gap."], "members": [{"member": "1% of the S sites (3.7×10²⁰ cm⁻³)", "note": "In TASK the undoped host has a valley further into the gap than the edge that is followed.", "r²SCAN": -0.037, "TASK": -0.046, "LAK": -0.043}, {"member": "2.08% of the S sites (7.7×10²⁰ cm⁻³)", "note": "In HSE06 its carriers are neither clearly free nor clearly bound. In TASK the undoped host has a valley further into the gap than the edge that is followed.", "HSE06": -0.12, "r²SCAN": -0.072, "TASK": -0.092, "LAK": -0.085}, {"member": "6.25% of the S sites (2.3×10²¹ cm⁻³)", "note": "In HSE06, r²SCAN, TASK and LAK it has a moment. In r²SCAN, TASK and LAK its carriers are neither clearly free nor clearly bound. In HSE06 its carriers just fill one of the ordered array's bands, and might be free in a random alloy. In TASK the undoped host has a valley further into the gap than the edge that is followed.", "HSE06": -0.248, "r²SCAN": -0.172, "TASK": -0.21, "LAK": -0.188}], "agreement": {"margin": 0.01, "all methods": {"on_each_member's_sign": {"agree": 3, "disagree": 0}, "on_each_pair's_order": {"agree": 3, "disagree": 0}}, "TASK against r²SCAN": {"on_each_member's_sign": {"agree": 3, "disagree": 0}, "on_each_pair's_order": {"agree": 3, "disagree": 0}, "mean_difference": -0.0223, "mean_absolute_difference_as_percent_of_the_mean_size": 23.8, "mean_absolute_difference_in_changes_between_members_as_percent_of_their_mean_size": 21.5}, "LAK against r²SCAN": {"on_each_member's_sign": {"agree": 3, "disagree": 0}, "on_each_pair's_order": {"agree": 3, "disagree": 0}, "mean_difference": -0.0117, "mean_absolute_difference_as_percent_of_the_mean_size": 12.5, "mean_absolute_difference_in_changes_between_members_as_percent_of_their_mean_size": 7.4}, "HSE06 against r²SCAN": {"on_each_member's_sign": {"agree": 2, "disagree": 0}, "on_each_pair's_order": {"agree": 1, "disagree": 0}, "mean_difference": -0.062, "mean_absolute_difference_as_percent_of_the_mean_size": 50.8, "mean_absolute_difference_in_changes_between_members_as_percent_of_their_mean_size": 28.0}}}, {"quantity": "the change in the gap once the lattice is free, in eV", "methods_and_checks": ["Plane-wave PAW calculations in VASP 6.6.1 (our patched build) of ordered supercells with the undoped lattice, on r²SCAN's structures (with rVV10 in a layered host), with no spin–orbit coupling. Our own script unfolds their bands onto the host's. None of these functionals has the carriers' dynamical screening, which narrows a real doped crystal's gap, and only the hybrid has part of their exchange. The gap's narrowing by carriers missed our check: for Si in β-Ga₂O₃ and Zn in GaAs, HSE06 gave only about 12% of that inferred from measurements, and the meta-GGAs about 5%. It missed our check on the differences between one host's dopants. The array's shape matters. For 147 dopants in two shapes of cell, scaled to one concentration, r²SCAN's change of gap differed by a median of 0.012 eV (28% of it), and for one in ten by over 0.04 eV, or more than its own size. The edges are the host's own, at Γ and at 0.53 of the way from Γ to K, and each is the mean of any states that the dopant splits, at one k-point of the cell. Its own states, a split-off one or another valley may lie further into the gap. To that is added the undoped host's change of gap, in r²SCAN+rVV10, under the strain that would free the doped cell."], "members": [{"member": "1% of the S sites (3.7×10²⁰ cm⁻³)", "note": "In TASK the undoped host has a valley further into the gap than the edge that is followed.", "r²SCAN": -0.046, "TASK": -0.056, "LAK": -0.052}, {"member": "2.08% of the S sites (7.7×10²⁰ cm⁻³)", "note": "In HSE06 its carriers are neither clearly free nor clearly bound. In TASK the undoped host has a valley further into the gap than the edge that is followed.", "HSE06": -0.132, "r²SCAN": -0.084, "TASK": -0.104, "LAK": -0.097}, {"member": "6.25% of the S sites (2.3×10²¹ cm⁻³)", "note": "In HSE06, r²SCAN, TASK and LAK it has a moment. In r²SCAN, TASK and LAK its carriers are neither clearly free nor clearly bound. In HSE06 its carriers just fill one of the ordered array's bands, and might be free in a random alloy. In TASK the undoped host has a valley further into the gap than the edge that is followed.", "HSE06": -0.163, "r²SCAN": -0.087, "TASK": -0.125, "LAK": -0.103}], "agreement": {"margin": 0.01, "all methods": {"on_each_member's_sign": {"agree": 3, "disagree": 0}, "on_each_pair's_order": {"agree": 2, "disagree": 0, "too_close_to_tell": 1}}, "TASK against r²SCAN": {"on_each_member's_sign": {"agree": 3, "disagree": 0}, "on_each_pair's_order": {"agree": 2, "disagree": 0, "too_close_to_tell": 1}, "mean_difference": -0.0227, "mean_absolute_difference_as_percent_of_the_mean_size": 31.3, "mean_absolute_difference_in_changes_between_members_as_percent_of_their_mean_size": 68.3}, "LAK against r²SCAN": {"on_each_member's_sign": {"agree": 3, "disagree": 0}, "on_each_pair's_order": {"agree": 2, "disagree": 0, "too_close_to_tell": 1}, "mean_difference": -0.0117, "mean_absolute_difference_as_percent_of_the_mean_size": 16.1, "mean_absolute_difference_in_changes_between_members_as_percent_of_their_mean_size": 24.4}, "HSE06 against r²SCAN": {"on_each_member's_sign": {"agree": 2, "disagree": 0}, "on_each_pair's_order": {"agree": 0, "disagree": 0, "too_close_to_tell": 1}, "mean_difference": -0.062, "mean_absolute_difference_as_percent_of_the_mean_size": 72.5, "mean_absolute_difference_in_changes_between_members_as_percent_of_their_mean_size": null}}}, {"quantity": "the Fermi level's depth into the valence band, in eV", "methods_and_checks": ["Plane-wave PAW calculations in VASP 6.6.1 (our patched build) of ordered supercells with the undoped lattice, on r²SCAN's structures (with rVV10 in a layered host), with no spin–orbit coupling. Our own script unfolds their bands onto the host's. The rise of the absorption edge, or of the Fermi level over the valence edge, missed our check: for 10 donors in oxides and GaN, HSE06's was always above the measured one, by a median of 0.24 eV, or 82%, and the meta-GGAs' by 0.23 to 0.29 eV. It had the right order in 39 of the 41 pairs of one lab's samples that differ by over 0.05 eV. Between two shapes of cell, for 120 donors and acceptors in r²SCAN, the dopant's effect on the Fermi level differed by a median of 0.006 eV (2% of its depth), and for one in ten by over 0.04 eV (9%). Its effect on the mass differed by under 4% of the mass for nine in ten. "], "members": [{"member": "1% of the S sites (3.7×10²⁰ cm⁻³)", "note": "In TASK the undoped host has a valley further into the gap than the edge that is followed.", "r²SCAN": 0.221, "TASK": 0.231, "LAK": 0.221}, {"member": "2.08% of the S sites (7.7×10²⁰ cm⁻³)", "note": "In HSE06 its carriers are neither clearly free nor clearly bound. In TASK the undoped host has a valley further into the gap than the edge that is followed.", "r²SCAN": 0.344, "TASK": 0.358, "LAK": 0.348}], "agreement": {"margin": 0.03, "all methods": {"on_each_member's_sign": {"agree": 2, "disagree": 0}, "on_each_pair's_order": {"agree": 1, "disagree": 0}}, "TASK against r²SCAN": {"on_each_member's_sign": {"agree": 2, "disagree": 0}, "on_each_pair's_order": {"agree": 1, "disagree": 0}, "mean_difference": 0.012, "mean_absolute_difference_as_percent_of_the_mean_size": 4.2, "mean_absolute_difference_in_changes_between_members_as_percent_of_their_mean_size": 3.3}, "LAK against r²SCAN": {"on_each_member's_sign": {"agree": 2, "disagree": 0}, "on_each_pair's_order": {"agree": 1, "disagree": 0}, "mean_difference": 0.002, "mean_absolute_difference_as_percent_of_the_mean_size": 0.7, "mean_absolute_difference_in_changes_between_members_as_percent_of_their_mean_size": 3.3}}}, {"quantity": "the holes' optical mass, in free electron masses", "methods_and_checks": ["Plane-wave PAW calculations in VASP 6.6.1 (our patched build) of ordered supercells with the undoped lattice, on r²SCAN's structures (with rVV10 in a layered host), with no spin–orbit coupling. Our own script unfolds their bands onto the host's. The masses missed our check against measured plasma energies: for 10 pairs of host and dopant, HSE06's median error was 32%, and the meta-GGAs' 19 to 34%. In HSE06, Mo in In₂O₃ got no mass, and counts as a miss. P in Ge was within 1%, Sn in In₂O₃ about 10% too light, C in GaAs 45% too heavy, and Nb in SrTiO₃ 65% too light. Two labs' masses for Al in ZnO themselves differ by a factor of 1.8. Between two shapes of cell, for 120 donors and acceptors in r²SCAN, the dopant's effect on the Fermi level differed by a median of 0.006 eV (2% of its depth), and for one in ten by over 0.04 eV (9%). Its effect on the mass differed by under 4% of the mass for nine in ten."], "members": [{"member": "1% of the S sites (3.7×10²⁰ cm⁻³)", "note": "In TASK the undoped host has a valley further into the gap than the edge that is followed.", "r²SCAN": 0.842, "TASK": 0.803, "LAK": 0.835}, {"member": "2.08% of the S sites (7.7×10²⁰ cm⁻³)", "note": "In HSE06 its carriers are neither clearly free nor clearly bound. In TASK the undoped host has a valley further into the gap than the edge that is followed.", "r²SCAN": 0.978, "TASK": 0.942, "LAK": 0.956}], "agreement": {"margin": 0.08, "all methods": {"on_each_member's_sign": {"agree": 2, "disagree": 0}, "on_each_pair's_order": {"agree": 1, "disagree": 0}}, "TASK against r²SCAN": {"on_each_member's_sign": {"agree": 2, "disagree": 0}, "on_each_pair's_order": {"agree": 1, "disagree": 0}, "mean_difference": -0.0375, "mean_absolute_difference_as_percent_of_the_mean_size": 4.1, "mean_absolute_difference_in_changes_between_members_as_percent_of_their_mean_size": 2.2}, "LAK against r²SCAN": {"on_each_member's_sign": {"agree": 2, "disagree": 0}, "on_each_pair's_order": {"agree": 1, "disagree": 0}, "mean_difference": -0.0145, "mean_absolute_difference_as_percent_of_the_mean_size": 1.6, "mean_absolute_difference_in_changes_between_members_as_percent_of_their_mean_size": 11.0}}}, {"quantity": "the holes' optical mass over that of the undoped host's rigid bands with as many, less one, in %", "methods_and_checks": ["Plane-wave PAW calculations in VASP 6.6.1 (our patched build) of ordered supercells with the undoped lattice, on r²SCAN's structures (with rVV10 in a layered host), with no spin–orbit coupling. Our own script unfolds their bands onto the host's. Between two shapes of cell, for 120 donors and acceptors in r²SCAN, the dopant's effect on the Fermi level differed by a median of 0.006 eV (2% of its depth), and for one in ten by over 0.04 eV (9%). Its effect on the mass differed by under 4% of the mass for nine in ten."], "members": [{"member": "1% of the S sites (3.7×10²⁰ cm⁻³)", "note": "In TASK the undoped host has a valley further into the gap than the edge that is followed.", "r²SCAN": 8.0, "TASK": 8.0, "LAK": 8.0}, {"member": "2.08% of the S sites (7.7×10²⁰ cm⁻³)", "note": "In HSE06 its carriers are neither clearly free nor clearly bound. In TASK the undoped host has a valley further into the gap than the edge that is followed.", "r²SCAN": 17.0, "TASK": 17.0, "LAK": 15.0}], "agreement": {"margin": 8.0, "all methods": {"on_each_member's_sign": {"agree": 1, "disagree": 0, "too_close_to_tell": 1}, "on_each_pair's_order": {"agree": 0, "disagree": 0, "too_close_to_tell": 1}}, "TASK against r²SCAN": {"on_each_member's_sign": {"agree": 1, "disagree": 0, "too_close_to_tell": 1}, "on_each_pair's_order": {"agree": 1, "disagree": 0}, "mean_difference": 0.0, "mean_absolute_difference_as_percent_of_the_mean_size": 0.0, "mean_absolute_difference_in_changes_between_members_as_percent_of_their_mean_size": 0.0}, "LAK against r²SCAN": {"on_each_member's_sign": {"agree": 1, "disagree": 0, "too_close_to_tell": 1}, "on_each_pair's_order": {"agree": 0, "disagree": 0, "too_close_to_tell": 1}, "mean_difference": -1.0, "mean_absolute_difference_as_percent_of_the_mean_size": 8.0, "mean_absolute_difference_in_changes_between_members_as_percent_of_their_mean_size": 22.2}}}, {"quantity": "the lattice's mean linear strain over the dopants' density, in Å³", "methods_and_checks": ["r²SCAN+rVV10 in VASP 6.6.1 (our patched build): the stress of an ordered supercell, relaxed at the undoped lattice, over the host's stiffness. Against measured lattices, for 17 dopants in Si, Ge, diamond, GaAs, GaSb and two oxides, the median error in the strain over the dopants' density was 0.25 Å³, or 9%, with every sign right, which passed our check. In those oxides, Nb's in SrTiO₃ was 1% too large, and Sn's in In₂O₃ 37% too small. It has no layered host."], "members": [{"member": "1% of the S sites (3.7×10²⁰ cm⁻³)", "note": "In TASK the undoped host has a valley further into the gap than the edge that is followed.", "r²SCAN+rVV10": 1.79}, {"member": "2.08% of the S sites (7.7×10²⁰ cm⁻³)", "note": "In HSE06 its carriers are neither clearly free nor clearly bound. In TASK the undoped host has a valley further into the gap than the edge that is followed.", "r²SCAN+rVV10": 2.17}, {"member": "6.25% of the S sites (2.3×10²¹ cm⁻³)", "note": "In HSE06, r²SCAN, TASK and LAK it has a moment. In r²SCAN, TASK and LAK its carriers are neither clearly free nor clearly bound. In HSE06 its carriers just fill one of the ordered array's bands, and might be free in a random alloy. In TASK the undoped host has a valley further into the gap than the edge that is followed.", "r²SCAN+rVV10": 3.77}]}, {"quantity": "the strain across c over the dopants' density, in Å³", "methods_and_checks": ["r²SCAN+rVV10 in VASP 6.6.1 (our patched build): the stress of an ordered supercell, relaxed at the undoped lattice, over the host's stiffness. Against measured lattices, for 17 dopants in Si, Ge, diamond, GaAs, GaSb and two oxides, the median error in the strain over the dopants' density was 0.25 Å³, or 9%, with every sign right, which passed our check. In those oxides, Nb's in SrTiO₃ was 1% too large, and Sn's in In₂O₃ 37% too small. It has no layered host."], "members": [{"member": "1% of the S sites (3.7×10²⁰ cm⁻³)", "note": "In TASK the undoped host has a valley further into the gap than the edge that is followed.", "r²SCAN+rVV10": 4.44}, {"member": "2.08% of the S sites (7.7×10²⁰ cm⁻³)", "note": "In HSE06 its carriers are neither clearly free nor clearly bound. In TASK the undoped host has a valley further into the gap than the edge that is followed.", "r²SCAN+rVV10": 4.09}, {"member": "6.25% of the S sites (2.3×10²¹ cm⁻³)", "note": "In HSE06, r²SCAN, TASK and LAK it has a moment. In r²SCAN, TASK and LAK its carriers are neither clearly free nor clearly bound. In HSE06 its carriers just fill one of the ordered array's bands, and might be free in a random alloy. In TASK the undoped host has a valley further into the gap than the edge that is followed.", "r²SCAN+rVV10": 1.92}]}, {"quantity": "the strain along c over the dopants' density, in Å³", "methods_and_checks": ["r²SCAN+rVV10 in VASP 6.6.1 (our patched build): the stress of an ordered supercell, relaxed at the undoped lattice, over the host's stiffness. Against measured lattices, for 17 dopants in Si, Ge, diamond, GaAs, GaSb and two oxides, the median error in the strain over the dopants' density was 0.25 Å³, or 9%, with every sign right, which passed our check. In those oxides, Nb's in SrTiO₃ was 1% too large, and Sn's in In₂O₃ 37% too small. It has no layered host."], "members": [{"member": "1% of the S sites (3.7×10²⁰ cm⁻³)", "note": "In TASK the undoped host has a valley further into the gap than the edge that is followed.", "r²SCAN+rVV10": -3.5}, {"member": "2.08% of the S sites (7.7×10²⁰ cm⁻³)", "note": "In HSE06 its carriers are neither clearly free nor clearly bound. In TASK the undoped host has a valley further into the gap than the edge that is followed.", "r²SCAN+rVV10": -1.68}, {"member": "6.25% of the S sites (2.3×10²¹ cm⁻³)", "note": "In HSE06, r²SCAN, TASK and LAK it has a moment. In r²SCAN, TASK and LAK its carriers are neither clearly free nor clearly bound. In HSE06 its carriers just fill one of the ordered array's bands, and might be free in a random alloy. In TASK the undoped host has a valley further into the gap than the edge that is followed.", "r²SCAN+rVV10": 7.47}]}]}